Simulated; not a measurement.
{"material": "amorphous Si₇₅Al₁₆B₉ oxynitride with 55% N", "family": "silicate glasses and oxynitrides", "design": {"base": "Si", "second": "B", "second_percent": 9, "third": "Al", "third_percent": 16, "fourth": null, "fourth_percent": 0, "nitrogen": 55}, "nominal_atomic_percent": {"Al": 6.48, "B": 3.64, "N": 32.74, "O": 26.79, "Si": 30.36}, "method": "One cell of this glass, which learned potentials quenched from the melt and DFT then relaxed. One cell's values scatter about the glass's. Springs kept the hot anions from pairing. So fast a quench leaves more disorder than a real glass has, and the composition may really crystallise or unmix. VASP then calculated the cells in r²SCAN+rVV10 at one k-point, without spin. A cell counts as relaxed if no force is over 0.15 eV/Å. A learned potential proposes how the ions follow a strain or a field, and directions in which it slides are pinned. That can leave one cell's modulus a fifth too high. The moduli are Voigt's averages, an upper bound. Neighbours are counted within 1.32 times the cation's usual distance to its three nearest anions, and their means are over the cations. The mean bond length averages each kind of bond's median. The formation energy is from the elements' crystals and molecules, whose runs had their own cutoff and k-meshes, with no correction. The electrons' responses are plain r²SCAN's. The spectrum is of independent electrons on a finer mesh, with the empty bands raised by HSE06's shift. Tauc's line is fitted where α is 30,000 to 200,000 per cm, and no gap is given where it ends well below the cells' lowest transitions. The index is at 633 nm, from ε∞ in a finite field, with that spectrum's dispersion.", "check_against_measurements": {"summary": "Against measurements on dense films and bulk glasses of oxides and oxynitrides, this method's mean error, and its root-mean-square error in a change, were: density 1% low and 5% (45 cases); Young's modulus 18% low and 21% (29 cases); index 1% high and 3% (34 cases); dielectric constant κ 3% low and 37% (76 cases); Tauc gap 13% low and 23% (31 cases, and 1 with no value). Over amorphous materials of all sorts, they were 1% high and 2% for 50 bond lengths, and 1% high and 13% for 53 coordination numbers. No formation energy or thermal conductivity was compared.", "properties": {"density": {"bar": "met", "least_change_taken_as_resolved": "12%"}, "Young's modulus": {"bar": "missed, with an error in a change of 21% (23% among films), against a bar of 11% and 64% for predicting no change", "least_change_taken_as_resolved": "26%"}, "refractive index": {"bar": "missed, with an error in a change of 4.1% among films, against a bar of 3.5% and 19% for predicting no change", "least_change_taken_as_resolved": "7%"}, "dielectric constant κ": {"bar": "missed, with an error in a change of 37% (45% among films), against a bar of 15% and 90% for predicting no change", "least_change_taken_as_resolved": "45%"}, "Tauc gap": {"bar": "missed, with an error in a change of 23%, against a bar of 9% and 39% for predicting no change", "least_change_taken_as_resolved": "26%"}, "mean bond length": {"bar": "missed, with an error in a change of 2.7% among films, against a bar of 2% and 22% for predicting no change", "least_change_taken_as_resolved": "4%"}, "mean coordination number": {"bar": "missed, with an error in a change of 13% (15% among films), against a bar of 10% and 69% for predicting no change", "least_change_taken_as_resolved": "17%"}}}, "atoms_in_the_cell": {"Al": 6, "B": 4, "N": 32, "O": 27, "Si": 30}, "density_g_per_cm3": 2.647, "youngs_modulus_gpa": 145.629, "mean_coordination": 3.975, "mean_bond_length_angstrom": 1.709, "formation_energy_ev_per_atom": -1.82, "static_dielectric_constant": 6.324, "refractive_index": 1.765, "tauc_gap_ev": 5.165, "bulk_modulus_gpa": 86.155, "shear_modulus_gpa": 59.768, "electronic_dielectric_constant": 3.051, "hse06_gap_between_levels_at_gamma_ev": 4.7, "failures": [], "structure_from_the_learned_potential": {"cubic_cell_side_angstrom": 10.675, "positions_angstrom": {"Al": [[4.069, 8.978, 8.201], [0.597, 1.387, 6.165], [7.395, 3.8, 4.033], [0.305, 7.58, 1.944], [8.691, 9.671, 3.733], [3.862, 4.448, 1.977]], "B": [[1.724, 1.578, 3.986], [10.249, 6.243, 4.395], [1.509, 10.506, 2.23], [4.249, 9.87, 10.554]], "N": [[2.451, 0.682, 2.964], [9.297, 4.678, 7.601], [5.034, 5.914, 2.162], [0.778, 0.2, 1.071], [3.868, 10.549, 7.113], [7.354, 8.391, 3.698], [9.191, 3.254, 3.789], [3.04, 4.081, 8.748], [6.246, 2.532, 4.773], [8.654, 10.061, 7.373], [8.052, 0.646, 4.108], [0.348, 4.303, 9.752], [8.663, 2.042, 8.508], [2.166, 2.102, 9.91], [5.123, 7.292, 4.777], [7.631, 6.527, 1.065], [10.395, 8.514, 8.09], [0.605, 5.265, 4.296], [3.553, 4.724, 3.846], [5.681, 10.292, 4.842], [4.378, 9.302, 2.858], [5.589, 1.172, 2.447], [4.809, 9.017, 9.791], [9.37, 1.836, 6.182], [9.874, 7.088, 3.259], [9.076, 6.321, 5.29], [1.427, 3.012, 3.931], [2.493, 4.356, 0.815], [4.635, 3.183, 0.726], [3.552, 0.12, 0.646], [0.981, 10.333, 6.852], [6.468, 1.071, 7.022]], "O": [[9.481, 10.458, 9.978], [7.959, 8.432, 9.642], [7.337, 4.236, 5.91], [8.231, 4.166, 10.025], [9.222, 10.189, 2.166], [0.615, 2.706, 7.562], [2.347, 4.642, 6.271], [6.788, 3.758, 2.116], [2.508, 8.24, 7.893], [6.912, 2.027, 10.668], [4.471, 6.066, 7.164], [6.446, 3.367, 8.19], [7.36, 5.597, 3.505], [0.995, 6.473, 0.879], [9.906, 8.354, 0.689], [4.608, 3.473, 6.566], [0.174, 1.001, 4.334], [1.485, 9.086, 2.552], [5.488, 8.645, 7.046], [10.616, 4.211, 1.761], [2.846, 7.149, 3.397], [2.58, 9.258, 4.971], [9.823, 9.218, 5.053], [9.467, 6.44, 9.725], [2.274, 1.286, 5.398], [1.68, 10.093, 9.488], [7.052, 6.572, 6.909]], "Si": [[1.275, 9.185, 8.233], [5.456, 10.438, 6.502], [10.071, 9.416, 6.592], [9.959, 10.063, 0.793], [4.09, 0.279, 2.3], [8.227, 5.499, 6.492], [7.447, 2.894, 9.383], [5.704, 8.78, 3.977], [8.552, 7.337, 0.038], [4.241, 6.261, 3.638], [8.27, 6.973, 3.856], [6.128, 2.907, 6.513], [1.475, 3.325, 8.901], [9.493, 4.918, 9.317], [0.946, 4.888, 0.658], [6.013, 2.469, 1.294], [8.139, 0.973, 7.25], [6.656, 5.569, 1.936], [2.099, 4.457, 4.661], [9.295, 1.707, 4.405], [9.046, 9.326, 8.865], [3.327, 3.391, 10.383], [2.587, 10.441, 6.052], [9.587, 3.008, 7.448], [2.885, 8.736, 3.48], [0.028, 3.907, 3.35], [3.673, 4.601, 7.239], [6.394, 1.033, 4.058], [5.558, 7.054, 6.447], [2.017, 0.576, 10.575]]}}, "structure_relaxed_by_dft": {"cubic_cell_side_angstrom": 10.654, "positions_angstrom": {"Al": [[4.06, 8.923, 8.185], [0.607, 1.381, 6.139], [7.379, 3.798, 4.029], [0.315, 7.579, 1.931], [8.675, 9.659, 3.713], [3.863, 4.434, 1.987]], "B": [[1.736, 1.579, 3.973], [10.231, 6.246, 4.384], [1.498, 10.491, 2.223], [4.233, 9.806, 10.539]], "N": [[2.448, 0.683, 2.946], [9.296, 4.669, 7.584], [5.027, 5.901, 2.159], [0.772, 0.202, 1.064], [3.855, 10.507, 7.117], [7.333, 8.386, 3.686], [9.169, 3.248, 3.788], [3.041, 4.081, 8.737], [6.214, 2.539, 4.762], [8.615, 10.036, 7.342], [8.031, 0.644, 4.124], [0.357, 4.29, 9.732], [8.642, 2.037, 8.492], [2.18, 2.09, 9.877], [5.117, 7.277, 4.778], [7.635, 6.524, 1.096], [10.359, 8.49, 8.061], [0.601, 5.256, 4.285], [3.555, 4.702, 3.85], [5.655, 10.276, 4.834], [4.371, 9.274, 2.842], [5.585, 1.165, 2.438], [4.771, 8.928, 9.788], [9.361, 1.828, 6.169], [9.862, 7.1, 3.252], [9.056, 6.313, 5.278], [1.419, 3.008, 3.936], [2.487, 4.324, 0.838], [4.645, 3.194, 0.728], [3.547, 0.105, 0.634], [0.976, 10.302, 6.831], [6.443, 1.088, 7.004]], "O": [[9.45, 10.444, 9.938], [7.921, 8.418, 9.627], [7.331, 4.218, 5.908], [8.22, 4.167, 10.006], [9.163, 10.2, 2.136], [0.626, 2.694, 7.538], [2.337, 4.671, 6.27], [6.785, 3.748, 2.113], [2.496, 8.2, 7.863], [6.912, 2.013, 10.652], [4.468, 6.084, 7.179], [6.425, 3.371, 8.188], [7.338, 5.588, 3.512], [0.994, 6.462, 0.872], [9.876, 8.348, 0.685], [4.6, 3.507, 6.552], [0.18, 0.989, 4.312], [1.479, 9.062, 2.54], [5.505, 8.641, 7.039], [10.582, 4.204, 1.753], [2.842, 7.124, 3.395], [2.58, 9.234, 4.957], [9.805, 9.201, 5.029], [9.446, 6.438, 9.707], [2.29, 1.28, 5.383], [1.66, 10.063, 9.465], [7.047, 6.556, 6.916]], "Si": [[1.263, 9.145, 8.213], [5.438, 10.424, 6.494], [10.04, 9.398, 6.571], [9.926, 10.061, 0.776], [4.086, 0.276, 2.287], [8.221, 5.488, 6.487], [7.436, 2.89, 9.37], [5.687, 8.765, 3.966], [8.534, 7.334, 0.043], [4.239, 6.239, 3.638], [8.254, 6.97, 3.839], [6.111, 2.919, 6.501], [1.482, 3.315, 8.875], [9.487, 4.916, 9.301], [0.949, 4.873, 0.659], [6.01, 2.458, 1.292], [8.114, 0.972, 7.232], [6.646, 5.552, 1.936], [2.092, 4.456, 4.659], [9.282, 1.7, 4.393], [9.011, 9.302, 8.834], [3.33, 3.382, 10.37], [2.583, 10.411, 6.047], [9.571, 2.994, 7.434], [2.878, 8.711, 3.465], [0.024, 3.9, 3.344], [3.663, 4.622, 7.238], [6.378, 1.035, 4.053], [5.561, 7.051, 6.443], [2.013, 0.567, 10.546]]}}, "run_times": ["melt and quench on the learned potential PET-MAD-S 1.6 (with VASP's single points, to correct its pressure), 6 runs (96 to 104 atoms): 4,432 to 6,061 s each on 4 vCPUs (AMD EPYC).", "r²SCAN+rVV10 relaxation in VASP, 6 runs (96 to 104 atoms): 182 to 518 s each on 16 vCPUs (AMD EPYC, Intel Xeon).", "r²SCAN response to a field in VASP, 4 runs (96 to 104 atoms): 599 to 796 s each on 16 vCPUs (AMD EPYC).", "r²SCAN+rVV10 force constants in VASP, 4 runs (96 to 104 atoms): 474 to 651 s each on 16 vCPUs (AMD EPYC).", "r²SCAN+rVV10 elastic constants in VASP, 6 runs (96 to 104 atoms): 591 to 1,126 s each on 16 vCPUs (AMD EPYC).", "HSE06 levels in VASP, 4 runs (96 to 104 atoms): 69 to 133 s each on 16 vCPUs (AMD EPYC, Intel Xeon).", "r²SCAN optical spectrum in VASP, 4 runs (96 to 104 atoms): 343 to 677 s each on 16 vCPUs (AMD EPYC)."]}